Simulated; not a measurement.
{"formula": "C34H32N2O4", "space_group": "P-1", "property": "electric field gradients and quadrupole couplings", "method": {"name": "r²SCAN+rVV10", "program": "dft", "known_error": "In our tests on 74 crystals, 83 quadrupole couplings of various elements lay typically 10% from the measured ones, and within 25% four times in five, though small ones can be far off."}, "notes": ["The gradients are for atoms at rest. Vzz is the tensor's principal value of largest size. A coupling is the size of eQVzz/h, for the isotope's tabulated quadrupole moment Q (Stone, IAEA, INDC(NDS)-0833, 2021). A site's number counts its element's sites in the structure's order.", "Our tests had no ²H, and no ¹⁴N in a molecule. Where water or a CH₃, NH₃ or NH₄ group turns, a measured coupling is an average, and can be far smaller."], "caution": "The crystal's structure or ground state is in some doubt; see the notes after the results.", "structure": {"cell": {"a": 7.09, "b": 8.676, "c": 11.644, "alpha": 71.6, "beta": 79.74, "gamma": 69.32}, "sites": [["C", "2i", 0.0184, 0.4296, 0.1617], ["C", "2i", 0.0248, 0.695, 0.6186], ["C", "2i", 0.0663, 0.5468, 0.7222], ["C", "2i", 0.0998, 0.144, 0.3639], ["C", "2i", 0.1098, 0.6786, 0.504], ["C", "2i", 0.1341, 0.2713, 0.1485], ["C", "2i", 0.1764, 0.1261, 0.2508], ["C", "2i", 0.192, 0.3875, 0.706], ["C", "2i", 0.2399, 0.5227, 0.4877], ["C", "2i", 0.2377, 0.232, 0.8139], ["C", "2i", 0.2822, 0.3733, 0.5904], ["C", "2i", 0.3353, 0.5089, 0.3716], ["C", "2i", 0.3541, 0.7431, 0.9573], ["C", "2i", 0.4143, 0.2161, 0.5697], ["C", "2i", 0.4652, 0.3563, 0.3564], ["C", "2i", 0.4588, 0.5659, 0.0361], ["C", "2i", 0.503, 0.2086, 0.4564], ["H", "2i", 0.009, 0.4597, 0.9168], ["H", "2i", 0.0765, 0.7901, 0.4258], ["H", "2i", 0.1335, 0.0345, 0.443], ["H", "2i", 0.1957, 0.2556, 0.059], ["H", "2i", 0.1557, 0.8355, 0.0919], ["H", "2i", 0.2097, 0.9909, 0.9748], ["H", "2i", 0.2729, 0.0024, 0.2395], ["H", "2i", 0.228, 0.743, 0.9152], ["H", "2i", 0.305, 0.624, 0.296], ["H", "2i", 0.3506, 0.5272, 0.1096], ["H", "2i", 0.3848, 0.8645, 0.0775], ["H", "2i", 0.3952, 0.9121, 0.5574], ["H", "2i", 0.4184, 0.4287, 0.9214], ["H", "2i", 0.4472, 0.102, 0.6456], ["H", "2i", 0.4582, 0.791, 0.8857], ["H", "2i", 0.4583, 0.6529, 0.7315], ["O", "2i", 0.0931, 0.1776, 0.8699], ["O", "2i", 0.4163, 0.1629, 0.8437], ["N", "2i", 0.2709, 0.867, 0.0316]], "relaxed_in": "r²SCAN+rVV10", "starting_structure": "a measured one from the Crystallography Open Database"}, "values": {"sites": {"C1": {"Vzz_1e21_V_per_m2": 2.69, "asymmetry": 0.31}, "C2": {"Vzz_1e21_V_per_m2": 2.77, "asymmetry": 0.24}, "C3": {"Vzz_1e21_V_per_m2": 2.59, "asymmetry": 0.08}, "C4": {"Vzz_1e21_V_per_m2": 2.97, "asymmetry": 0.32}, "C5": {"Vzz_1e21_V_per_m2": 2.71, "asymmetry": 0.28}, "C6": {"Vzz_1e21_V_per_m2": 2.82, "asymmetry": 0.24}, "C7": {"Vzz_1e21_V_per_m2": 2.87, "asymmetry": 0.23}, "C8": {"Vzz_1e21_V_per_m2": 2.0, "asymmetry": 0.44}, "C9": {"Vzz_1e21_V_per_m2": 2.81, "asymmetry": 0.22}, "C10": {"Vzz_1e21_V_per_m2": 3.77, "asymmetry": 0.3}, "C11": {"Vzz_1e21_V_per_m2": 2.68, "asymmetry": 0.13}, "C12": {"Vzz_1e21_V_per_m2": 2.82, "asymmetry": 0.4}, "C13": {"Vzz_1e21_V_per_m2": 3.51, "asymmetry": 0.2}, "C14": {"Vzz_1e21_V_per_m2": 2.65, "asymmetry": 0.34}, "C15": {"Vzz_1e21_V_per_m2": 2.75, "asymmetry": 0.28}, "C16": {"Vzz_1e21_V_per_m2": -0.72, "asymmetry": 0.79}, "C17": {"Vzz_1e21_V_per_m2": 3.03, "asymmetry": 0.2}, "H1": {"Vzz_1e21_V_per_m2": 2.88, "asymmetry": 0.07, "isotope": "2H", "quadrupole_coupling_size_MHz": 0.199, "highest_NQR_line_MHz": 0.153}, "H2": {"Vzz_1e21_V_per_m2": 2.85, "asymmetry": 0.08, "isotope": "2H", "quadrupole_coupling_size_MHz": 0.197, "highest_NQR_line_MHz": 0.152}, "H3": {"Vzz_1e21_V_per_m2": 2.88, "asymmetry": 0.06, "isotope": "2H", "quadrupole_coupling_size_MHz": 0.199, "highest_NQR_line_MHz": 0.152}, "H4": {"Vzz_1e21_V_per_m2": 2.84, "asymmetry": 0.07, "isotope": "2H", "quadrupole_coupling_size_MHz": 0.196, "highest_NQR_line_MHz": 0.151}, "H5": {"Vzz_1e21_V_per_m2": 2.65, "asymmetry": 0.04, "isotope": "2H", "quadrupole_coupling_size_MHz": 0.183, "highest_NQR_line_MHz": 0.139}, "H6": {"Vzz_1e21_V_per_m2": 2.11, "asymmetry": 0.04, "isotope": "2H", "quadrupole_coupling_size_MHz": 0.146, "highest_NQR_line_MHz": 0.111}, "H7": {"Vzz_1e21_V_per_m2": 2.82, "asymmetry": 0.07, "isotope": "2H", "quadrupole_coupling_size_MHz": 0.195, "highest_NQR_line_MHz": 0.149}, "H8": {"Vzz_1e21_V_per_m2": 2.64, "asymmetry": 0.07, "isotope": "2H", "quadrupole_coupling_size_MHz": 0.183, "highest_NQR_line_MHz": 0.14}, "H9": {"Vzz_1e21_V_per_m2": 2.9, "asymmetry": 0.08, "isotope": "2H", "quadrupole_coupling_size_MHz": 0.201, "highest_NQR_line_MHz": 0.154}, "H10": {"Vzz_1e21_V_per_m2": 2.65, "asymmetry": 0.03, "isotope": "2H", "quadrupole_coupling_size_MHz": 0.183, "highest_NQR_line_MHz": 0.139}, "H11": {"Vzz_1e21_V_per_m2": 2.57, "asymmetry": 0.06, "isotope": "2H", "quadrupole_coupling_size_MHz": 0.178, "highest_NQR_line_MHz": 0.136}, "H12": {"Vzz_1e21_V_per_m2": 2.89, "asymmetry": 0.05, "isotope": "2H", "quadrupole_coupling_size_MHz": 0.2, "highest_NQR_line_MHz": 0.152}, "H13": {"Vzz_1e21_V_per_m2": 2.67, "asymmetry": 0.03, "isotope": "2H", "quadrupole_coupling_size_MHz": 0.184, "highest_NQR_line_MHz": 0.14}, "H14": {"Vzz_1e21_V_per_m2": 2.87, "asymmetry": 0.07, "isotope": "2H", "quadrupole_coupling_size_MHz": 0.199, "highest_NQR_line_MHz": 0.153}, "H15": {"Vzz_1e21_V_per_m2": 2.67, "asymmetry": 0.06, "isotope": "2H", "quadrupole_coupling_size_MHz": 0.184, "highest_NQR_line_MHz": 0.141}, "H16": {"Vzz_1e21_V_per_m2": 2.96, "asymmetry": 0.07, "isotope": "2H", "quadrupole_coupling_size_MHz": 0.205, "highest_NQR_line_MHz": 0.157}, "O1": {"Vzz_1e21_V_per_m2": -11.8, "asymmetry": 0.69, "isotope": "17O", "quadrupole_coupling_size_MHz": 7.28, "highest_NQR_line_MHz": 2.03}, "O2": {"Vzz_1e21_V_per_m2": -13.8, "asymmetry": 0.44, "isotope": "17O", "quadrupole_coupling_size_MHz": 8.52, "highest_NQR_line_MHz": 2.47}, "N": {"Vzz_1e21_V_per_m2": 2.68, "asymmetry": 0.29, "Vzz_axis": "towards a neighbouring C", "isotope": "14N", "quadrupole_coupling_size_MHz": 1.33, "highest_NQR_line_MHz": 1.09}}}, "ground_state": {"method": "r²SCAN+rVV10", "program": "dft", "energy_above_hull_meV_per_atom": 135, "magnetic_order": "none"}, "notes_on_the_results": {"notes": ["By Löwdin's projections, N's p orbital along the axis of Vzz holds 1.27 electrons, and the two across it 1.42 each on average. These counts move charge from anions to cations, so they compare only between sites with like neighbours, and to about 0.03 electron. In our tests an imbalance of under 0.2 electron followed the gradient poorly.", "The remaining notes are on the crystal's structure and ground state.", "In our tests on crystals of molecules, so narrow a gap in r²SCAN+rVV10 was typically 25 to 40% narrower than HSE06's, which may itself be too narrow."]}, "run_times": {"this_property": ["r²SCAN+rVV10 single point with electric field gradients (72 atoms, 72 k-points): 45 s on 16 vCPUs (Intel Xeon).", "r²SCAN+rVV10 single point (72 atoms, 72 k-points): 41 s on 16 vCPUs (AMD EPYC).", "Together these used 23 vCPU-minutes."]}}